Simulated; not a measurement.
{"formula": "Mo4Ir5Zn", "space_group": "P4/mmm", "property": "Mössbauer parameters", "of": {"nucleus": "193Ir"}, "method": {"name": "r²SCAN", "program": "dft", "known_error": "These runs use's own PAW data, which differ from the ground state's."}, "notes": ["Spin–orbit coupling is left out, which can move the gradients at and beside Ir. In our tests it moved some heavy elements' by next to nothing, and Bi's in Bi₂Se₃ by over half."], "caution": "Some of these results are doubtful; see the notes after them.", "structure": {"cell": {"a": 2.775, "c": 18.88}, "sites": [["Mo", "2g", 0, 0, 0.1027], ["Mo", "2g", 0, 0, 0.3082], ["Ir", "1c", 0.5, 0.5, 0], ["Ir", "2h", 0.5, 0.5, 0.2039], ["Ir", "2h", 0.5, 0.5, 0.4043], ["Zn", "1b", 0, 0, 0.5]], "relaxed_in": "r²SCAN", "starting_structure": "a calculated one from the Alexandria database"}, "values": {"sites": {"Ir1": {"isomer_shift_mm_per_s": 0.98, "quadrupole_splitting_mm_per_s": null}, "Ir2": {"isomer_shift_mm_per_s": 1.0, "quadrupole_splitting_mm_per_s": 0.04}, "Ir3": {"isomer_shift_mm_per_s": 0.56, "quadrupole_splitting_mm_per_s": 2.63, "Vzz_1e21_V_per_m2": 17.1, "asymmetry": 0, "Vzz_axis": "along c"}}, "mean_isomer_shift_mm_per_s": 0.82}, "ground_state": {"method": "r²SCAN", "program": "dft", "energy_above_hull_meV_per_atom": 16, "magnetic_order": "none"}, "notes_on_the_results": {"notes": ["The parameters are for atoms at rest. Velocities are for the γ ray of 73 keV. The splitting has the sign of eQVzz, for the ground level's tabulated quadrupole moment Q of +751 mb (Stone, IAEA, INDC(NDS)-0833, 2021). A site's number counts its element's sites in the structure's order.", "At Ir1 the calculation gives a quadrupole splitting of 0.00 mm/s, from Vzz = +0.013 along c and η = 0 (a coarser mesh of k-points changes it by 0.05 mm/s), with Vzz in 10²¹ V/m². The mesh changes the quadrupole splitting by more than its size, so it isn't given as a value.", "At Ir2, a coarser mesh of k-points changes the quadrupole splitting by 0.02 mm/s.", "So its gradient, in 10²¹ V/m², isn't given as a value: Vzz = +0.26 along c and η = 0.", "By Löwdin's projections in the DFT code, Ir1's d orbitals hold 7.86 electrons, and dxy + dx²−y² − (dxz + dyz)/2 − dz² is +0.01, with z along the axis of Vzz; Ir2's d orbitals hold 7.86 electrons, and dxy + dx²−y² − (dxz + dyz)/2 − dz² is +0.01, with z along the axis of Vzz; Ir3's d orbitals hold 8.08 electrons, and dxy + dx²−y² − (dxz + dyz)/2 − dz² is −0.03, with z along the axis of Vzz. These counts move charge from anions to cations, so they compare only between sites with like neighbours, and to about 0.03 electron. A positive imbalance makes Vzz more positive, but uneven p orbitals, which aren't counted, often outweigh it.", "The isomer shift is against Ir metal, from the density at the nucleus by a straight line that is fitted to the measured shifts of 7 sites. So few sites make the known error itself unsure, and five of them are complex ions, which we calculated in salts of our own choice."]}, "run_times": {"this_property": ["r²SCAN single point with electric field gradients (10 atoms, 2,646 k-points): 48 s on 4 vCPUs (Intel Xeon).", "r²SCAN single point with electric field gradients on a coarser k-mesh as a check (10 atoms, 1,296 k-points): 1.8 min on 4 vCPUs (Intel Xeon).", "r²SCAN single point (10 atoms, 676 k-points): 34 s on 4 vCPUs (AMD EPYC).", "Together these used 13 vCPU-minutes."]}}